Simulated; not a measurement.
{"formula": "Rb3InP2", "space_group": "P-1", "property": "band gap under pressure", "method": {"name": "r²SCAN+rVV10, from cells of slightly less and more volume with the shape and atoms relaxed, at 0 K", "program": "dft", "known_error": "In our tests of r²SCAN on nine mostly stiff crystals without moments, the gap's dE/d ln V was on average 1.0 eV from the measured one and its dE/dP 7 meV per GPa, though a soft crystal's error per GPa can be many times that."}, "caution": "The crystal's structure or ground state is in some doubt; see the notes after the results.", "structure": {"cell": {"a": 9.358, "b": 12.437, "c": 15.808, "alpha": 97.32, "beta": 106.85, "gamma": 106.39}, "sites": [["Rb", "2i", 0.0209, 0.0976, 0.1964], ["Rb", "2i", 0.0206, 0.2654, 0.82], ["Rb", "2i", 0.0786, 0.3938, 0.0918], ["Rb", "2i", 0.1474, 0.5871, 0.4746], ["Rb", "2i", 0.1628, 0.0782, 0.6541], ["Rb", "2i", 0.2149, 0.5856, 0.756], ["Rb", "2i", 0.3171, 0.8798, 0.4819], ["Rb", "2i", 0.3317, 0.7449, 0.119], ["Rb", "2i", 0.3845, 0.8781, 0.9143], ["Rb", "2i", 0.3971, 0.3964, 0.3562], ["Rb", "2i", 0.4171, 0.0628, 0.2513], ["Rb", "2i", 0.4637, 0.4226, 0.8053], ["In", "2i", 0.0762, 0.2314, 0.4422], ["In", "2i", 0.1746, 0.1083, 0.0113], ["In", "2i", 0.4229, 0.3545, 0.0085], ["In", "2i", 0.4384, 0.2827, 0.5788], ["P", "2i", 0.1234, 0.8994, 0.0384], ["P", "2i", 0.1885, 0.8048, 0.6602], ["P", "2i", 0.2303, 0.3778, 0.5906], ["P", "2i", 0.2765, 0.1284, 0.4316], ["P", "2i", 0.2858, 0.5112, 0.9624], ["P", "2i", 0.2937, 0.6588, 0.3129], ["P", "2i", 0.3139, 0.1547, 0.8907], ["P", "2i", 0.3737, 0.2773, 0.1485]], "relaxed_in": "r²SCAN+rVV10", "starting_structure": "a calculated one from the Materials Project"}, "values": {"gap_slope_with_pressure_meV_per_GPa": 57.5, "gap_slope_with_log_volume_eV": -1.04, "least_direct_gap_slope_with_log_volume_eV": -1.05, "hydrostatic_bulk_modulus_GPa": 18.0}, "ground_state": {"method": "r²SCAN+rVV10", "program": "dft", "energy_above_hull_meV_per_atom": 5, "band_gap_eV": 0.81, "magnetic_order": "none"}, "notes_on_the_results": {"notes": ["With 2% less and more volume (steps of 0.02 in ln V), and the shape and atoms relaxed, the pressure changes by +0.37 and −0.35 GPa, which is a bulk modulus of 18.0 GPa. Each 1% of volume changes a by 0.43%, b by 0.33% and c by 0.25%, and the angles too.", "The r²SCAN+rVV10 gap changes by +19 meV when squeezed and by −23 meV when stretched, so dE/d ln V is −1.04 eV and dE/dP is 57.5 meV per GPa.", "The gap stays direct, so the least direct gap has nearly the same slope.", "The remaining notes are on the crystal's structure and ground state.", "The crystal lies 5 meV per atom above another structure of this formula, one built by analogy with a form of K₃InP₂, in space group Ibam.", "At its size, the gap in r²SCAN+rVV10 is typically 20 to 40% too narrow, by our tests, and can be under half the real one."]}, "run_times": {"this_property": ["r²SCAN+rVV10 relaxation in a fixed cell, 11 runs (48 atoms, 24 k-points): from 55 s (1 step) to 2.9 min (6 steps) on 16 vCPUs (Intel Xeon), summing to 21 min.", "r²SCAN+rVV10 single point with band energies, 3 runs (48 atoms, 18 k-points): from 63 s to 80 s (both of those: bands at 34 k-points) on 16 vCPUs (Intel Xeon), summing to 3.7 min.", "Together these used 6.6 vCPU-hours."]}}